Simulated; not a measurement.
{"material": "amorphous ZrO₂", "defect": "Nb in place of Zr", "method": "These results are calculated by density functional theory, in the hybrid HSE06 unless a key names another functional. The film is modelled by 6 periodic cells, with no surface, which were chosen from 12 for a low energy and a wide gap. First the learned potential PET-MAD-S 1.6 quenched them from the melt at about 70 K/ps, with springs to keep hot anions from pairing. r²SCAN then aged each by keeping whichever of over 100 local disturbances lowered it, and r²SCAN+rVV10 relaxed it to zero stress. Plain r²SCAN then relaxed its atoms once more. Each site is a random Zr atom of a cell. The film only relaxes about the defect, and isn't melted or annealed with it, so an impurity that was there during growth may be bonded otherwise. Our plane-wave PAW DFT code relaxed each charge at fixed volume and spin, first in r²SCAN (500 eV) from distorted starts and from the neighbouring charges' structures, and then in HSE06 (450 eV) from the best of those, at Γ. Spin–orbit coupling and zero-point motion are left out. Charged cells have Kumagai and Oba's correction, and vertical levels that of Gake et al., both in our own code, with the film's dielectric constants from perturbation theory in r²SCAN, at Γ in one to three of its cells.", "known_error": "In our tests, mostly on vacancies, H and main-group guests in oxides and nitrides, a site's thermodynamic level in HSE06 moved by 0.05 eV in VASP at the same structures (root mean square), by 0.2 in a cell four times as large, and by 0.2 with 60% more starts, which moved a mean of six sites by 0.1. Most hardly moved, and a few by 1 eV or more. Those starts moved HSE06's vertical levels by 0.4 eV, and formation energies in both HSE06 and r²SCAN by 0.2, apart from two sites in Si₃N₄. Where we compared them, HSE06's gaps of such cells lay from about 1.5 eV under measured ones (SiO₂ and AlN) to about 1 over (Nb₂O₅), so whether a level near an edge is in a real film's gap isn't settled.", "check_against_measurements": "In HSE06, eleven vertical levels in amorphous oxides were 0.9 eV from measured absorption, photoemission and detrapping energies (root mean square), which misses our bar of 0.6, though an absorption also has the attraction that these leave out. The error in a change was 1.2 eV, against 2.1 for predicting none. HSE06's thermodynamic levels in two silicate glasses failed against redox potentials in melts: under 80% of pairs were in order, and changes were worse than predicting none. A melt compensates each charge and these cells don't, and the errors follow the defect's charge, by about 1 eV for each unit.", "definitions": "A level is the Fermi level at which two relaxed charges are equal in energy, whatever barrier lies between them. A vertical level keeps the atoms of its first charge, and has no attraction between electron and hole. Each method's edges are its own highest filled and lowest empty levels of the same cell with nothing added. They can be tail states, and they and the film's own traps can lie on the miscoordinated atoms that a fast quench leaves. U is the level at which a charge gains an electron less that at which it loses one. It is given only at sites where every carrier is on or beside the defect, and the spin on the Nb changes in both steps with no bond between anions made or broken, so its mean needn't be the difference of the mean levels. A carrier counts as spread if under about half of it lies in a sphere of 15 atoms' volume. So small a cell can't hold a shallow, hydrogen-like state. A state with no unpaired electron is spin-restricted. Each method has its own state of each charge, which is the lowest that it found, except that one with a spread carrier has to be 0.7 eV lower to count, and one with a carrier trapped elsewhere 0.5 eV. Charges that weren't tried can be lower, as the film itself can trap further carriers. A bond is any contact within 0.45 Å of the covalent radii's sum that no third atom bridges at over 80°. Formation energies have the Fermi level at the method's own valence edge, and exchange atoms with bcc Nb and ω-Zr. They leave out what the glass itself gained, where undoing the defect shows a gain. If the Nb held all the change, its formal valence would be the charge plus 4.", "charges_tried": ["+1", "0", "−1"], "sites": 6, "levels": [{"charges": "+1/0", "above_valence_edge_in_hse06_ev": {"mean": 3.74, "standard_deviation": 0.16, "sites": 6}, "below_conduction_edge_in_hse06_ev": {"mean": 1.47, "standard_deviation": 0.16, "sites": 6}, "above_valence_edge_by_site_in_hse06_ev": [3.95, 3.88, 3.59, 3.71, 3.75, 3.54], "above_valence_edge_in_r2scan_ev": {"mean": 3.06, "standard_deviation": 0.15, "sites": 6}}, {"charges": "0/−1", "above_valence_edge_in_hse06_ev": {"mean": 4.46, "standard_deviation": 0.26, "sites": 6}, "below_conduction_edge_in_hse06_ev": {"mean": 0.75, "standard_deviation": 0.34, "sites": 6}, "above_valence_edge_by_site_in_hse06_ev": [4.41, 4.6, 4.54, 4.8, 4.39, 4.03], "above_valence_edge_in_r2scan_ev": {"mean": 3.64, "standard_deviation": 0.23, "sites": 6}}], "vertical_levels": [{"from_charge": "+1", "to_charge": "0", "above_valence_edge_in_hse06_ev": {"mean": 4.72, "standard_deviation": 0.22, "sites": 6}, "below_conduction_edge_in_hse06_ev": {"mean": 0.49, "standard_deviation": 0.25, "sites": 6}, "above_valence_edge_by_site_in_hse06_ev": [4.98, 4.79, 4.48, 4.83, 4.83, 4.42]}, {"from_charge": "0", "to_charge": "+1", "above_valence_edge_in_hse06_ev": {"mean": 2.68, "standard_deviation": 0.12, "sites": 6}, "below_conduction_edge_in_hse06_ev": {"mean": 2.53, "standard_deviation": 0.13, "sites": 6}, "above_valence_edge_by_site_in_hse06_ev": [2.69, 2.92, 2.66, 2.63, 2.57, 2.62]}, {"from_charge": "0", "to_charge": "−1", "above_valence_edge_in_hse06_ev": {"mean": 4.9, "sites": 1}, "below_conduction_edge_in_hse06_ev": {"mean": 0.34, "sites": 1}, "above_valence_edge_by_site_in_hse06_ev": [null, null, null, null, null, 4.9], "notes_on_hse06": ["At 5 of the 6 sites there is no value, as a carrier lay away from the defect, the orbital nearest the gap wasn't the defect's, the changed state wasn't found on it, or a calculation failed. The mean leaves such sites out."]}, {"from_charge": "−1", "to_charge": "0", "above_valence_edge_in_hse06_ev": {"mean": 3.45, "standard_deviation": 0.27, "sites": 6}, "below_conduction_edge_in_hse06_ev": {"mean": 1.76, "standard_deviation": 0.34, "sites": 6}, "above_valence_edge_by_site_in_hse06_ev": [3.33, 3.73, 3.6, 3.72, 3.22, 3.11]}], "u_by_charge_in_hse06_ev": {"0": {"mean": 0.73, "standard_deviation": 0.25, "sites": 6}}, "states_in_hse06": [{"charge": "+1", "sites_where_it_is_the_lowest_of_the_charges_tried_somewhere_in_the_gap": 6, "sites_by_unpaired_electrons": {"0": 6}, "bonds_of_the_added_Nb": {"O": {"mean_number": 6.8, "mean_length_angstrom": 2.06}}, "formation_energy_in_r2scan_ev": {"mean": 0.02, "standard_deviation": 0.17, "sites": 6}}, {"charge": "0", "sites_by_where_its_carriers_lie": {"on or beside the defect": 6}, "sites_where_it_is_the_lowest_of_the_charges_tried_somewhere_in_the_gap": 6, "sites_by_unpaired_electrons": {"1": 6}, "sites_by_element_with_most_spin": {"Nb": 6}, "spin_on_the_added_Nb_where_the_state_has_unpaired_electrons": {"mean": 0.74, "standard_deviation": 0.04, "sites": 6}, "bonds_of_the_added_Nb": {"O": {"mean_number": 6.8, "mean_length_angstrom": 2.12}}, "formation_energy_in_r2scan_ev": {"mean": 3.08, "standard_deviation": 0.13, "sites": 6}}, {"charge": "−1", "sites_by_where_its_carriers_lie": {"on or beside the defect": 6}, "sites_where_it_is_the_lowest_of_the_charges_tried_somewhere_in_the_gap": 6, "sites_by_unpaired_electrons": {"0": 3, "2": 3}, "sites_by_element_with_most_spin": {"Nb": 3}, "spin_on_the_added_Nb_where_the_state_has_unpaired_electrons": {"mean": 1.38, "standard_deviation": 0.05, "sites": 3}, "bonds_of_the_added_Nb": {"O": {"mean_number": 6.8, "mean_length_angstrom": 2.18}}, "formation_energy_in_r2scan_ev": {"mean": 6.72, "standard_deviation": 0.35, "sites": 6}}], "film": {"cells": 6, "atoms_in_a_cell": {"O": 72, "Zr": 36}, "atoms_of_all_its_cells_by_number_of_bonds_in_r2scan": {"O": {"2": 12, "3": 262, "4": 156, "5": 2}, "Zr": {"5": 6, "6": 79, "7": 109, "8": 21, "9": 1}}, "density_in_r2scan_rvv10_g_per_cm3": 5.51, "static_dielectric_constant_in_r2scan": 21.55, "electronic_dielectric_constant_in_r2scan": 4.72, "gap_in_hse06_ev": 5.21, "gap_in_r2scan_ev": 4.05, "cells_found_to_trap_one_hole_stably_with_nothing_added_in_hse06": "6 of 6", "level_of_that_hole_above_valence_edge_in_hse06_ev": {"mean": 0.97, "standard_deviation": 0.06, "sites": 6}, "cells_found_to_trap_one_electron_stably_with_nothing_added_in_hse06": "6 of 6", "level_of_that_electron_above_valence_edge_in_hse06_ev": {"mean": 4.61, "standard_deviation": 0.12, "sites": 6}}, "run_times": ["a batch of r²SCAN relaxations in our DFT code, 61 runs (108 atoms): 10 to 523 s each on 16 vCPUs (AMD EPYC, Intel Xeon).", "a batch of HSE06 relaxations in our DFT code, 30 runs (108 atoms): 34 to 539 s each on 16 vCPUs (AMD EPYC).", "a batch of HSE06 single points in our DFT code, 6 runs (108 atoms): 192 to 377 s each on 16 vCPUs (AMD EPYC)."]}